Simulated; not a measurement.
{"formula": "Ba7Fe7F34", "space_group": "C2/m", "property": "band gap", "method": {"name": "HSE06, without phonons or spin–orbit coupling", "program": "dft", "known_error": "In our tests on 44 magnetic insulators of 3d metals, HSE06 missed the measured gap, mostly an edge of absorption, by 0.7 eV on average, and was usually too wide."}, "notes": ["Coordinates of k are in the reciprocal axes of the conventional cell.", "The remaining notes are on the crystal's structure and ground state.", "r²SCAN+U can choose the wrong magnetic order, or give one to a crystal that really has none."], "caution": "The crystal's structure or ground state is in some doubt; see the notes after the results.", "structure": {"cell": {"a": 17.067, "b": 11.383, "c": 7.692, "beta": 101.89}, "sites": [["Ba", "2a", 0, 0, 0], ["Ba", "4i", 0.2641, 0, 0.1312], ["Ba", "8j", 0.1412, 0.2989, 0.2975], ["Fe", "2d", 0, 0.5, 0.5], ["Fe", "4i", 0.1745, 0, 0.5413], ["Fe", "8j", 0.1098, 0.243, 0.7993], ["F", "4i", 0.1133, 0, 0.3025], ["F", "4i", 0.2533, 0, 0.7624], ["F", "4i", 0.4359, 0, 0.6829], ["F", "8j", -0.0004, 0.2053, 0.2026], ["F", "8j", 0.085, 0.3621, 0.6117], ["F", "8j", 0.1087, 0.1233, 0.6111], ["F", "8j", 0.1198, 0.3688, 0.9677], ["F", "8j", 0.134, 0.1304, 0.9958], ["F", "8j", 0.2217, 0.2602, 0.8045], ["F", "8j", 0.2392, 0.1182, 0.4552]], "relaxed_in": "r²SCAN+U (U = 2.5 eV on Fe)", "starting_structure": "a calculated one from the Materials Project"}, "values": {"band_gap_eV": 1.69, "gap_type": "direct", "valence_top_at": "zone-boundary point k = (1, 0, 0)", "conduction_bottom_at": "zone-boundary point k = (1, 0, 0)", "least_direct_gap_eV": 1.69, "sizes_of_the_largest_moments_within_atomic_spheres_μB": {"Fe": 4.1, "F": 0.1}}, "ground_state": {"method": "r²SCAN+U", "program": "dft", "energy_above_hull_meV_per_atom": 0, "band_gap_eV": 1.07, "magnetic_order": "ferrimagnetic", "kind_of_order_is_decided_in_this_method": false}, "notes_on_the_results": {"notes": ["Both edges belong to the majority spin.", "The valence bands are as high at the zone-boundary point k = (0.5, 0.5, 0), to within 0.01 eV.", "The remaining notes are on the crystal's structure and ground state.", "The magnetic order is undecided, since the lowest states are too close to rank with confidence."]}, "run_times": {"this_property": ["HSE06 single point with band energies (48 atoms, 12 k-points, bands at 5 k-points, spin-polarised): 64 s on 32 vCPUs (AMD EPYC)."]}}